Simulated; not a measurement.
{"formula": "Sc4IrIn3", "space_group": "P4/mmm", "property": "Mössbauer parameters", "of": {"nucleus": "193Ir"}, "method": {"name": "r²SCAN", "program": "dft", "known_error": "These runs use the DFT code's usual PAW data, as the ground state did."}, "notes": ["The hyperfine field rests on the calculated magnetic order, leaves out its orbital and dipolar parts, which can be as large, and isn't given as a value. It has hardly been tested at this nucleus, and may be several times off.", "Spin–orbit coupling is left out, which can move the gradients at and beside Ir and In. In our tests it moved some heavy elements' by next to nothing, and Bi's in Bi₂Se₃ by over half.", "The gradients are those of the magnetic state, whose order, uneven filling of the orbitals or slight distortion can give a site a gradient or an asymmetry that the structure's symmetry forbids.", "The remaining notes are on the crystal's structure and ground state.", "r²SCAN can give a metal moments that are too large, or that the real one lacks, and can choose the wrong order."], "caution": "The crystal's structure or ground state is in some doubt; see the notes after the results.", "values": {"sites": {"Ir": {"isomer_shift_mm_per_s": 1.41, "quadrupole_splitting_mm_per_s": 0.96, "Vzz_1e21_V_per_m2": 6.22, "asymmetry": 0, "Vzz_axis": "along c", "contact_hyperfine_field_T": null}}}, "structure": {"cell": {"a": 3.162, "c": 16.715}, "sites": [["Sc", "2g", 0, 0, 0.0992], ["Sc", "2g", 0, 0, 0.3673], ["Ir", "1c", 0.5, 0.5, 0], ["In", "1d", 0.5, 0.5, 0.5], ["In", "2h", 0.5, 0.5, 0.2368]], "relaxed_in": "r²SCAN", "starting_structure": "a calculated one from the Alexandria database"}, "ground_state": {"method": "r²SCAN", "program": "dft", "energy_above_hull_meV_per_atom": 5, "magnetic_order": "antiferromagnetic", "kind_of_order_is_decided_in_this_method": false}, "notes_on_the_results": {"notes": ["The parameters are for atoms at rest. Velocities are for the γ ray of 73 keV. The splitting has the sign of eQVzz, for the ground level's tabulated quadrupole moment Q of +751 mb (Stone, IAEA, INDC(NDS)-0833, 2021).", "At Ir the calculation gives a contact hyperfine field of zero.", "By Löwdin's projections in the DFT code, Ir's d orbitals hold 8.10 electrons, and dxy + dx²−y² − (dxz + dyz)/2 − dz² is −0.12, with z along the axis of Vzz. These counts move charge from anions to cations, so they compare only between sites with like neighbours, and to about 0.03 electron. A positive imbalance makes Vzz more positive, but uneven p orbitals, which aren't counted, often outweigh it.", "The isomer shift is against Ir metal, from the density at the nucleus by a straight line that is fitted to the measured shifts of 7 sites. So few sites make the known error itself unsure, and five of them are complex ions, which we calculated in salts of our own choice.", "The remaining notes are on the crystal's structure and ground state.", "The magnetic order is undecided, since the lowest states are too close to rank with confidence."]}, "run_times": {"this_property": ["r²SCAN single point with electric field gradients (8 atoms, 2,352 k-points, spin-polarised): 68 s on 16 vCPUs (Intel Xeon).", "r²SCAN single point with electric field gradients on a coarser k-mesh as a check (8 atoms, 1,176 k-points, spin-polarised): 4.1 min on 4 vCPUs (Intel Xeon).", "r²SCAN single point (8 atoms, 484 k-points, spin-polarised): 85 s on 4 vCPUs (AMD EPYC).", "Together these used 40 vCPU-minutes."]}}